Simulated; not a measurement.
{"formula": "ErTmO2(CN2)", "space_group": "P3m1", "property": "refractive index and optical absorption", "method": {"name": "r²SCAN by independent particles, moved to HSE06's gap, without excitons, local fields, phonons or spin–orbit coupling", "program": "our DFT code", "known_error": "We have no test with 4f electrons held in the core, and in our tests on 54 other crystals with direct gaps over 1.2 eV, it missed the refractive index measured below the gap by 3% on average."}, "notes": ["The remaining notes are on the crystal's structure and ground state.", "Er and Tm are calculated as trivalent, with their 4f electrons held in the core, so those moments and levels are left out. Their PAW files are pslibrary's, regenerated with an added f projector that was set by agreement with VASP.", "Tm's empty 4f level may really lie below the conduction band, and narrow the gap.", "The gap in r²SCAN is usually too narrow, unless a real 4f level lies inside it."], "structure": {"cell": {"a": 3.642, "c": 8.096}, "sites": [["Er", "1a", 0, 0, 0], ["Tm", "1b", "1/3", "2/3", 0.352], ["C", "1c", "2/3", "1/3", 0.6754], ["O", "1a", 0, 0, 0.2797], ["O", "1b", "1/3", "2/3", 0.0748], ["N", "1c", "2/3", "1/3", 0.524], ["N", "1c", "2/3", "1/3", 0.827]], "relaxed_in": "r²SCAN", "starting_structure": "a calculated one from the Open Quantum Materials Database"}, "values": {"refractive_index_at_long_wavelengths": 1.95, "electronic_permittivity": 3.79, "refractive_index_at_589_nm": 1.98, "refractive_index_at_589_nm_by_polarisation": {"across c": 1.85, "along c": 2.22}, "birefringence_at_long_wavelengths": 0.334, "birefringence_at_589_nm": 0.364, "abbe_number": 40, "onset_of_direct_absorption_at_1_per_μm_eV": 6.13, "onset_above_band_gap_eV": 0.87, "onset_of_direct_absorption_at_10_per_μm_eV": 6.49, "direct_absorption_at_589_nm_per_μm": 0, "efficiency_of_an_ideal_solar_cell_0.5_μm_thick_by_direct_absorption_percent": 0.0}, "ground_state": {"method": "r²SCAN", "program": "our DFT code", "energy_above_hull_meV_per_atom": 0, "magnetic_order_without_4f_moments": "none"}, "notes_on_the_results": {"notes": ["Every transition is moved up by 0.83 eV, which makes the least direct gap 5.26 eV, as in HSE06. That is also its band gap, to within 0.02 eV.", "The transition across r²SCAN's least direct gap, at Γ, is forbidden or nearly so: its Kane energy 2|p|²/m is under 0.01 eV. The first transition at that point whose mean Kane energy is 1 eV or more lies 0.83 eV higher.", "Direct absorption that is under 1 per μm, but can still matter in a thick piece, begins at the least direct gap of 5.26 eV.", "Some polarisation reaches 1 per μm at 6.07 eV, and at 6.28 eV all of them do, a spread of 0.21 eV. By axis, it is first reached at 6.28 eV across c and 6.07 eV along c.", "Up to 12 eV, the mean ε₂, smoothed by 0.1 eV, has peaks of 7.2 at 7.5 eV, 5.8 at 8.7 eV and 4.3 at 9.7 eV.", "Local fields, which are strong in a molecule or a molecular ion, would lower the index most along its bonds, and can halve the birefringence, though they hardly changed a carbonate's. The 4f electrons of Er and Tm are held in the core, so every transition from or to them is missing, and the real crystal can absorb light below these onsets.", "The onsets share the error of HSE06's gap. In our tests on crystals other than halides to which it gave 4 to 6 eV, HSE06 missed 14 measured band gaps by 0.4 eV on average, nearly always too narrow, and 28 edges of absorption by as much, either way."]}, "run_times": {"this_property": ["Our DFT code, HSE06 single point with band energies (7 atoms, 75 k-points, bands at 4 k-points): 30 s on 16 vCPUs (Intel Xeon).", "Our DFT code, r²SCAN single point with independent-particle optics (7 atoms, 243 k-points, 55 bands, k·p interpolation between the k-points): 34 s on 4 vCPUs (Intel Xeon).", "Our DFT code, r²SCAN single point with independent-particle optics (7 atoms, 243 k-points, 1 k-point for the optics, 23 empty bands): 12 s on 4 vCPUs (Intel Xeon).", "Together these used 11 vCPU-minutes."]}}